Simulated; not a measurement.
{"subject": "A step of wet etching: the Ge–Ge bond of GeH(GeH₃)(SiH₃)–GeH₃, attacked in water by peracetic acid, as an oxidant, with 3 further water molecules", "context": "The cluster is a free molecule that stands for one site of SiGe, with no lattice to hold it. The etchant is met in mixtures of HF, H₂O₂ and acetic acid. Clusters and etchants are crossed systematically, so this needn't be a workable etch, and one step's rate isn't a film's etch rate.", "cluster_smiles": "[SiH3][GeH:1]([GeH3])[GeH3:2]", "etchant_smiles": "[OH:3][O:4]C(C)=O", "numbered_atoms": "1 is the centre, 2 leaves it, and 3 or an atom like it attacks, and parts from 4. Protons on N, O, S and halogens are free to move, so the names are of the starting forms.", "total_charge": 0, "method": {"search": "A learned potential (OrbMol-v2), with a correction for the solvent that we fitted to DFT, searched at random for the complexes, intermediates and saddles, with protons passing directly or by way of the other molecules. It kept only paths on which the named etchant breaks the named bond, though a water may bind the centre too, and which leave the cluster's other bonds whole. So an attack by another of the molecules, on another bond or on a capping group may be faster. Most of that search ran on a quicker network that we taught to copy the potential, which then refined the lowest. A further search sought only a 1,2-shift, in which the oxidant's O binds one end of the bond, and the other end moves on to it as the oxidant splits. All structures are closed shells, so no path by way of radicals, or of the solid's own electrons and holes, was searched.", "structures_and_vibrations": "B3LYP-D4 in PySCF, in a C-PCM continuum of water with SMD's radii (but at least 2 Å for metals), then converged the lowest candidates, followed each saddle downhill to both its ends by relaxations in short steps, and gave the vibrations, by differences of its forces. Its basis is def2-SVP on H to F, and def2-TZVP on heavier atoms without the main groups' f functions, with diffuse functions on N, chalcogens and halogens. Every structure, vibration and energy here is from DFT or beyond. ", "energies": "Final energies are single points by PySCF, in the def2-TZVPD basis with density fitting, in SMD's continuum of water at 25 °C, with SMD18's radii for Br and I and at least 2 Å for each metal. Elements past Kr have def2's scalar-relativistic core potentials, and there is no other relativity, no spin–orbit coupling and no counterpoise correction. The second continuum is C-PCM, with 1.2 times the van der Waals radii (1.32 Å for H, and at least 2.4 Å for metals) and no surface tensions. The values in a vacuum are on the same structures. There most ions with two or more negative charges don't bind their last electrons, which only the basis holds in. CCSD(T) is a composite estimate of its basis limit in a vacuum, with ωB97M-V's solvation energy added: Hartree–Fock in quadruple zeta, MP2's correlation extrapolated from triple and quadruple zeta (both by PySCF), and Psi4's DLPNO-CCSD(T) less its local MP2 in triple zeta, with its normal cut-offs, but for a tight one on pairs and looser ones on triples. The bases are jun-cc-pV(n+d)Z for H, B to F and Al to Cl, cc-pwCVnZ for the d block, and aug-cc-pwCVnZ less its highest diffuse shell for the heavier p block, with core potentials from Cu on. The d block's outer cores and the heavier p block's d shells are correlated, and other cores are frozen. On 14 small reactions of ours, the local approximation was 0.014 eV (0.6% of their mean size) from canonical CCSD(T) on average, and at most 0.04 eV (3%), and bound every complex a little too weakly.", "charges_and_bond_orders": "Charges, Wiberg's bond orders (both in intrinsic atomic orbitals) and frontier levels are ωB97M-V's in SMD. Atoms are numbered by their lines in that point's own structure, and angles are in degrees.", "free_energies": "A free energy adds to each method's energy the zero-point and thermal terms of a rigid rotor and harmonic oscillator, with Grimme's free-rotor entropy for soft modes, at 1 mol/L. Each state is the lowest arrangement that was found for it, with no symmetry number or entropy of conformers, so values are for one bond. Changes of conformer and of hydrogen bonds, the moves of protons away from an intermediate's centre or within the reactants' and products' complexes, and a metal's uptake of water are all taken to be fast.", "barriers_and_rates": "The barrier is the largest rise in free energy along the path, from the separate reactants, their complex, or any intermediate that is reached before that rise's top. B3LYP-D4, with estimated thermal terms, judges which minima off the path are so reached. But where such a minimum seemed deep enough to raise the barrier, and its way in lay within about 30 kJ/mol of that top, ωB97M-V at 25 °C settles it for all methods. Every method's barrier is along the path that is lowest by ωB97M-V, which needn't be its own lowest. Rates are Eyring's, with no tunnelling or recrossing. The continuum is that of pure water at 25 °C at every temperature, which is a rough stand-in for a hot or concentrated bath, and its own entropy is counted in the energy. Bringing molecules together costs a gas's entropy here, so a barrier from the separate reactants probably grows too fast with temperature, by roughly 15 kJ/mol in 100 K, and these rates give no reliable activation energy."}, "known_errors": "These calculations missed their check against measurements, in every method. On 31 measured rates of molecules in water, ωB97M-V's barriers are 13 kJ/mol (17%) off on average, which is over a hundredfold in rate. It orders 49 of 53 clearly different pairs of molecules' rates rightly, but its differences are about as far off as the measured ones are large. Against 19 etch rates of Si, Ge and their compounds, each taken as one site's barrier, it's 27 kJ/mol (30%) off, and orders only 16 of 21 clear pairs rightly, so it doesn't predict selectivities. Its 22 activation energies are 30 kJ/mol (51%) too low on average. No molecule tested an oxidation, fluoride's attack on Si, or any bond of Si or Ge but Si–O, and nothing tested HfO₂, ZrO₂, a low-k film or any III–V compound but AlN. For bonds of Ge, ωB97M-V rightly makes SiGe slower than Si in TMAH, but with a barrier 40 kJ/mol (46%) too high. That of Ge in H₂O₂ is 57 (83%) too high, which wrongly makes it slower than Si there, though it really etches far faster. In our oxidations by peroxides, ωB97M-V is on average 14 kJ/mol (about 12% of the barrier) above CCSD(T) at 100 highest saddles whose O–O is over 1.7 Å, by up to 49, but on average level with it at 292 shorter ones. So a barrier with a long O–O is probably too high, and its choice between two mechanisms with unlike O–O lengths is unreliable. The products' complex is the lowest oxidised form that was found, which may lie further steps beyond the last saddle. In our own tests, three new searches in place of the one, with an earlier and less thorough way of following them up, moved 102 barriers by 4 kJ/mol (6%) on average, 13 of them by over 10, and by at most 26. Converging and vibrating the structures again in a triple-zeta basis on every atom moved 21 smaller cases' barriers by 1.2 kJ/mol (1.4%) on average, and by at most 4. The forces leave out the grid's response. Adding it, on a finer grid, moved 34 structures' free energies by 0.3 kJ/mol on average (0.4% of a typical barrier), and by at most 3.", "separate_reactants": {"about": "The zero of every level is the cluster alone at 1 mol/L, and the etchant together with its waters at 1 mol/L, each in the continuum.", "cluster": {"centre": "Ge2", "centre's_charge": -0.03, "centre's_neighbours": [{"atoms": "Ge2–Ge4", "group": "GeH₃, which leaves", "length_ang": 2.439, "bond_order": 0.99, "charge": 0.28}, {"atoms": "Ge2–Si1", "group": "SiH₃", "length_ang": 2.389, "bond_order": 1.0, "charge": 0.44, "angle_from_the_leaving_atom": 111}, {"atoms": "Ge2–Ge3", "group": "GeH₃", "length_ang": 2.439, "bond_order": 0.99, "charge": 0.28, "angle_from_the_leaving_atom": 110}, {"atoms": "Ge2–H8", "group": "H", "length_ang": 1.548, "bond_order": 0.96, "charge": -0.06, "angle_from_the_leaving_atom": 109}], "highest_filled_eV": -9.323, "lowest_empty_eV": 1.135}, "etchant_with_its_waters": {"molecules": "C₂H₄O₃ + 3 H₂O", "highest_filled_eV": -11.032}}, "mechanism": "oxidation in one step", "lowest_path_found": [{"point": "the reactants' complex", "molecules": "C₂H₄O₃ + Ge₃SiH₁₀ + 3 H₂O", "free_energy_at_25_C_kJ_per_mol": {"ωB97M-V": 21.0, "PBE0-D3(BJ)": 21.0, "r²SCAN-D4": 24.0, "LC-ωPBE-D3(BJ)": 18.4, "ωB97M-V in C-PCM": 39.3}, "energy_without_thermal_terms_by_ωB97M-V_kJ_per_mol": -35.9, "centre": "Ge2", "centre's_charge": -0.04, "centre's_neighbours": [{"atoms": "Ge2–Ge4", "group": "GeH₃, which leaves", "length_ang": 2.439, "bond_order": 0.99, "charge": 0.28}, {"atoms": "Ge2–Si1", "group": "SiH₃", "length_ang": 2.388, "bond_order": 0.99, "charge": 0.45, "angle_from_the_leaving_atom": 111}, {"atoms": "Ge2–Ge3", "group": "GeH₃", "length_ang": 2.439, "bond_order": 0.99, "charge": 0.28, "angle_from_the_leaving_atom": 108}, {"atoms": "Ge2–H16", "group": "H", "length_ang": 1.542, "bond_order": 0.96, "charge": -0.07, "angle_from_the_leaving_atom": 108}]}, {"point": "saddle 1", "what": "Between the two ends of its descents, Ge2–O5 forms, Ge4–O5 forms, Ge2–Ge4 breaks, O5–O6 breaks and H28 moves from O5 to O10.", "unstable_mode_per_cm": "499i", "that_mode_mostly_changes": ["O5–O6", "Ge2–O5", "Ge4–O5"], "free_energy_at_25_C_kJ_per_mol": {"ωB97M-V": 150.9, "PBE0-D3(BJ)": 129.8, "r²SCAN-D4": 92.1, "LC-ωPBE-D3(BJ)": 176.5, "ωB97M-V in C-PCM": 164.5}, "energy_without_thermal_terms_by_ωB97M-V_kJ_per_mol": 107.3, "centre": "Ge2", "centre's_charge": 0.06, "centre's_neighbours": [{"atoms": "Ge2–Ge4", "group": "GeH₃(O), which leaves", "length_ang": 2.586, "bond_order": 0.72, "charge": 0.39}, {"atoms": "Ge2–Si1", "group": "SiH₃", "length_ang": 2.39, "bond_order": 0.98, "charge": 0.45, "angle_from_the_leaving_atom": 132}, {"atoms": "Ge2–Ge3", "group": "GeH₃", "length_ang": 2.475, "bond_order": 0.91, "charge": 0.26, "angle_from_the_leaving_atom": 95}, {"atoms": "Ge2–O5", "group": "OH(Ge)(O)", "length_ang": 2.391, "bond_order": 0.23, "charge": -0.42, "hydrogen_bonds_accepted": 0, "angle_from_the_leaving_atom": 59}, {"atoms": "Ge2–H16", "group": "H", "length_ang": 1.544, "bond_order": 0.96, "charge": -0.06, "angle_from_the_leaving_atom": 105}], "other_changing_bonds": [{"atoms": "Ge4–O5", "length_ang": 2.443, "bond_order": 0.2}, {"atoms": "O5–O6", "length_ang": 1.767, "bond_order": 0.62}, {"atoms": "O5–H28", "length_ang": 1.022, "bond_order": 0.67}]}, {"point": "the products' complex", "molecules": "Ge₃SiH₁₀O + C₂H₄O₂ + 3 H₂O", "free_energy_at_25_C_kJ_per_mol": {"ωB97M-V": -321.5, "PBE0-D3(BJ)": -306.2, "r²SCAN-D4": -308.9, "LC-ωPBE-D3(BJ)": -321.5, "ωB97M-V in C-PCM": -305.1}, "energy_without_thermal_terms_by_ωB97M-V_kJ_per_mol": -383.4, "centre": "Ge2", "centre's_charge": 0.5, "centre's_neighbours": [{"atoms": "Ge2–Ge4", "group": "GeH₃(O), which leaves", "length_ang": 3.269, "bond_order": 0, "charge": 0.8}, {"atoms": "Ge2–Si1", "group": "SiH₃", "length_ang": 2.4, "bond_order": 0.97, "charge": 0.42}, {"atoms": "Ge2–Ge3", "group": "GeH₃", "length_ang": 2.445, "bond_order": 0.96, "charge": 0.26}, {"atoms": "Ge2–O5", "group": "O(Ge)", "length_ang": 1.849, "bond_order": 0.7, "charge": -0.88, "hydrogen_bonds_accepted": 2}, {"atoms": "Ge2–H16", "group": "H", "length_ang": 1.541, "bond_order": 0.95, "charge": -0.07}]}], "barrier": {"at_25_C_kJ_per_mol": {"ωB97M-V": 150.9, "PBE0-D3(BJ)": 129.8, "r²SCAN-D4": 92.1, "LC-ωPBE-D3(BJ)": 176.5, "ωB97M-V in C-PCM": 164.5}, "range_over_the_methods_kJ_per_mol": 84.4, "that_range_as_percent_of_ωB97M-V's_barrier": 56, "by_ωB97M-V_it_runs": "from the separate reactants to saddle 1", "its_parts_by_ωB97M-V_kJ_per_mol": {"energy_in_a_vacuum": 142.1, "the_continuum": -34.8, "zero_point_energy": -3.0, "thermal_enthalpy": 6.0, "minus_T_times_entropy": 40.6}, "the_same_rise_by_the_structures'_B3LYP-D4_kJ_per_mol": 116.8}, "rates": [{"celsius": 25, "barrier_by_ωB97M-V_kJ_per_mol": 150.9, "log10_of_the_rate_per_second_with_1_mol_per_L_of_etchant": {"ωB97M-V": -13.6, "PBE0-D3(BJ)": -9.9, "r²SCAN-D4": -3.3, "LC-ωPBE-D3(BJ)": -18.1, "ωB97M-V in C-PCM": -16.0}, "log10_of_the_dilute_rate_constant_from_the_separate_reactants_by_ωB97M-V_L_per_mol_s": -13.6}, {"celsius": 80, "barrier_by_ωB97M-V_kJ_per_mol": 159.0, "log10_of_the_rate_per_second_with_1_mol_per_L_of_etchant": {"ωB97M-V": -10.7, "PBE0-D3(BJ)": -7.5, "r²SCAN-D4": -2.0, "LC-ωPBE-D3(BJ)": -14.5, "ωB97M-V in C-PCM": -12.7}}], "rival_saddles": [{"between_the_same_states_as": "saddle 1", "point": "saddle 2", "what": "Between the two ends of its descents, Ge2–O5 forms, Ge4–O5 forms, Ge2–Ge4 breaks and O5–O6 breaks.", "unstable_mode_per_cm": "536i", "that_mode_mostly_changes": ["O5–O6", "Ge4–O5", "Ge2–O5"], "free_energy_at_25_C_kJ_per_mol": {"ωB97M-V": 154.0, "PBE0-D3(BJ)": 133.3, "r²SCAN-D4": 95.6, "LC-ωPBE-D3(BJ)": 182.2, "ωB97M-V in C-PCM": 166.6}, "energy_without_thermal_terms_by_ωB97M-V_kJ_per_mol": 100.1, "centre": "Ge2", "centre's_charge": 0.04, "centre's_neighbours": [{"atoms": "Ge2–Ge4", "group": "GeH₃(O), which leaves", "length_ang": 2.59, "bond_order": 0.72, "charge": 0.39}, {"atoms": "Ge2–Si1", "group": "SiH₃", "length_ang": 2.383, "bond_order": 0.98, "charge": 0.47, "angle_from_the_leaving_atom": 126}, {"atoms": "Ge2–Ge3", "group": "GeH₃", "length_ang": 2.447, "bond_order": 0.97, "charge": 0.29, "angle_from_the_leaving_atom": 101}, {"atoms": "Ge2–O5", "group": "OH(Ge)(O)", "length_ang": 2.629, "bond_order": 0.17, "charge": -0.41, "hydrogen_bonds_accepted": 0, "angle_from_the_leaving_atom": 53}, {"atoms": "Ge2–H16", "group": "H", "length_ang": 1.552, "bond_order": 0.94, "charge": -0.05, "angle_from_the_leaving_atom": 92}], "other_changing_bonds": [{"atoms": "Ge4–O5", "length_ang": 2.336, "bond_order": 0.24}, {"atoms": "O5–O6", "length_ang": 1.766, "bond_order": 0.62}], "other_imaginary_modes_counted_as_real_per_cm": ["17i"]}], "net_reaction": {"about": "That bond's reaction with the neutral reagent, between separate molecules in the continuum with no explicit water, each at 1 mol/L but for water, which is pure. The path's own products may differ from these, as by taking up water. Against eight measured equilibria, ωB97M-V's net reactions are 28 kJ/mol (109%) too favourable for the four in which HF replaces a borate's OH, and 6 (47%) off on average for the rest.", "smiles": "CC(=O)OO + [SiH3][GeH]([GeH3])[GeH3] >> CC(=O)O + [SiH3][GeH]([GeH3])[O][GeH3]", "free_energy_at_25_C_kJ_per_mol": {"ωB97M-V": -336.0, "PBE0-D3(BJ)": -317.5, "r²SCAN-D4": -319.9, "LC-ωPBE-D3(BJ)": -334.8, "CCSD(T)": -338.4, "ωB97M-V in C-PCM": -327.9}, "energy_without_thermal_terms_by_ωB97M-V_kJ_per_mol": -340.2}, "starts_in_the_search": 11853, "doubts": ["Some of these results are doubtful; see the notes after them."], "series": ["GeH–GeH₃, with SiH₃ or GeH₃ on the centre, in which what changes is the number of GeH₃ groups on the centre", "GeH(GeH₃)(SiH₃)–GeH₃ with each etchant"], "structures_ang": {"the separate cluster": ["Si -0.802 1.005 1.896", "Ge -0.627 -0.116 -0.207", "Ge 0.534 1.290 -1.828", "Ge 0.560 -2.231 0.048", "H -1.515 0.162 2.893", "H -1.540 2.289 1.757", "H 0.556 1.301 2.423", "H -2.052 -0.408 -0.736", "H 0.637 0.581 -3.195", "H 1.963 1.597 -1.334", "H -0.204 2.631 -2.033", "H -0.168 -3.163 1.040", "H 0.675 -2.961 -1.307", "H 1.985 -1.978 0.582"], "the reactants' complex": ["Si -2.153 -1.485 -2.367", "Ge -1.161 0.203 -0.999", "Ge 0.353 1.594 -2.311", "Ge -2.866 1.637 -0.008", "O 2.704 0.407 1.462", "O 2.653 -0.073 0.116", "C 2.275 -1.366 0.029", "C 2.295 -1.830 -1.394", "O 1.961 -2.042 0.988", "O 0.751 -1.371 3.428", "O -0.979 0.723 3.134", "O 0.776 2.150 1.644", "H -1.112 -2.371 -2.953", "H -3.092 -2.328 -1.580", "H -2.912 -0.857 -3.481", "H -0.387 -0.480 0.147", "H 1.394 0.761 -3.084", "H 1.104 2.592 -1.403", "H -0.465 2.411 -3.335", "H -2.240 2.945 0.521", "H -3.942 2.007 -1.050", "H -3.563 0.930 1.176", "H 1.942 1.082 1.478", "H 1.252 -1.973 -1.716", "H 2.784 -1.108 -2.058", "H 2.805 -2.803 -1.437", "H 0.343 -2.220 3.656", "H 1.224 -1.536 2.584", "H -1.777 0.428 2.668", "H -0.421 -0.089 3.236", "H 0.050 1.676 2.129", "H 0.404 2.387 0.780"], "saddle 1": ["Si 0.871 -0.749 -2.044", "Ge 1.620 -0.914 0.219", "Ge 4.041 -0.403 0.146", "Ge 1.154 0.560 2.293", "O -0.612 -0.409 0.909", "O -2.353 -0.696 0.819", "C -2.631 -1.857 1.350", "C -4.112 -2.179 1.285", "O -1.812 -2.628 1.843", "O -0.957 1.820 -0.410", "O -2.220 1.540 -2.859", "O 1.591 2.919 -0.576", "H 1.665 -1.713 -2.852", "H 1.108 0.613 -2.581", "H -0.568 -1.088 -2.175", "H 1.455 -2.367 0.714", "H 4.233 1.102 -0.138", "H 4.715 -0.739 1.491", "H 4.723 -1.209 -0.982", "H 0.291 1.824 2.209", "H 0.714 -0.374 3.431", "H 2.616 1.014 2.553", "H -0.070 2.233 -0.527", "H -4.241 -3.032 0.600", "H -4.714 -1.333 0.930", "H -4.446 -2.488 2.286", "H -1.357 1.742 -1.307", "H -0.755 0.451 0.376", "H -2.137 0.617 -3.147", "H -1.801 2.052 -3.569", "H 1.727 3.469 0.212", "H 2.262 2.222 -0.498"], "the products' complex": ["Si -1.137 0.990 -3.466", "Ge -0.775 0.519 -1.140", "Ge -2.575 1.179 0.377", "Ge -1.823 -2.560 -1.465", "O -0.581 -1.313 -0.982", "O 0.247 0.615 2.452", "C 1.223 1.466 2.223", "C 0.905 2.875 2.633", "O 2.293 1.147 1.701", "O 0.486 -1.768 1.487", "O 2.050 -1.913 -1.719", "O 3.133 -1.311 0.835", "H -1.093 2.461 -3.674", "H -0.085 0.346 -4.294", "H -2.467 0.484 -3.890", "H 0.602 1.026 -0.672", "H -2.730 0.117 1.481", "H -3.908 1.296 -0.389", "H -2.254 2.542 1.019", "H -1.947 -2.504 -2.997", "H -1.238 -3.885 -0.964", "H -3.144 -2.186 -0.773", "H 3.946 -1.579 1.289", "H 0.454 2.889 3.636", "H 0.157 3.276 1.929", "H 1.805 3.500 2.606", "H 0.069 -1.663 0.595", "H 0.416 -0.325 2.076", "H 2.514 -1.719 -0.880", "H 1.106 -1.738 -1.508", "H 2.907 -0.411 1.177", "H 1.446 -1.854 1.296"], "saddle 2": ["Si 1.208 -1.805 2.804", "Ge 2.379 -0.848 0.962", "Ge 2.651 -2.320 -0.975", "Ge 1.858 1.414 -0.187", "O 0.112 0.481 1.054", "O -1.514 0.757 1.684", "C -2.169 1.656 1.004", "C -3.542 1.935 1.581", "O -1.756 2.229 -0.005", "O -0.247 -0.667 -3.040", "O -1.601 1.698 -2.749", "O -0.893 -1.369 -0.509", "H 2.008 -2.907 3.404", "H 0.975 -0.772 3.845", "H -0.093 -2.358 2.355", "H 3.758 -0.346 1.469", "H 2.692 -1.484 -2.269", "H 1.466 -3.302 -1.050", "H 3.962 -3.123 -0.852", "H 1.776 2.619 0.761", "H 3.291 1.391 -0.803", "H 0.887 1.505 -1.366", "H -0.241 -0.240 0.423", "H -4.290 1.620 0.837", "H -3.718 1.407 2.527", "H -3.640 3.021 1.730", "H -0.693 0.216 -2.999", "H 0.703 -0.475 -3.038", "H -1.673 1.856 -1.783", "H -2.517 1.627 -3.059", "H -0.507 -2.235 -0.307", "H -0.629 -1.181 -1.448"]}, "notes_on_the_results": {"doubts": ["The structures' own method gives a barrier 34 kJ/mol lower, so ωB97M-V's own saddle may lie elsewhere."]}, "run_times": ["search by a learned potential (OrbMol-v2) plus a model of solvation, 3 runs (32 atoms): 467 to 826 s each on 32 vCPUs (AMD EPYC, Intel Xeon).", "convergence of saddles, with the descents to their ends, by B3LYP-D4 in C-PCM water, in PySCF, 3 runs (32 atoms): 2,017 to 3,221 s each on 16 vCPUs (Intel Xeon).", "relaxation of the lowest candidates by B3LYP-D4 in C-PCM water, in PySCF, 2 runs (32 atoms): 864 to 872 s each on 16 vCPUs (AMD EPYC, Intel Xeon).", "vibrations by B3LYP-D4 in C-PCM water, in PySCF, 4 runs (32 atoms): 1,303 to 1,588 s each on 32 vCPUs (AMD EPYC).", "def2-TZVPD single points in PySCF, in four functionals in SMD water, and in ωB97M-V also in C-PCM and a vacuum, 5 runs (32 atoms): 868 to 1,208 s each on 8 vCPUs (AMD EPYC).", "search by a learned potential (OrbMol-v2) plus a model of solvation, 4 runs (14 to 18 atoms): 20 to 634 s each on 16 vCPUs (AMD EPYC, Intel Xeon).", "relaxation of the lowest candidates by B3LYP-D4 in C-PCM water, in PySCF, 4 runs (8 to 18 atoms): 30 to 246 s each on 4 vCPUs (AMD EPYC).", "vibrations by B3LYP-D4 in C-PCM water, in PySCF, 3 runs (14 to 18 atoms): 149 to 214 s each on 16 vCPUs (AMD EPYC).", "search by a learned potential (OrbMol-v2) plus a model of solvation, 2 runs (8 to 9 atoms): 22 to 279 s each on 4 vCPUs (AMD EPYC).", "vibrations by B3LYP-D4 in C-PCM water, in PySCF, 2 runs (8 to 9 atoms): 50 to 58 s each on 4 vCPUs (AMD EPYC).", "relaxation of the lowest candidates by B3LYP-D4 in C-PCM water, in PySCF (15 atoms): 184 s on 8 vCPUs (AMD EPYC).", "def2-TZVPD single points in PySCF, in four functionals in SMD water, and in ωB97M-V also in C-PCM and a vacuum, 5 runs (8 to 18 atoms): 44 to 325 s each on 4 vCPUs (AMD EPYC)."]}